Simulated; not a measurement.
{"formula": "Cd2BeO3", "space_group": "Cmc2_1", "property": "relaxed structure and formation energy", "method": {"name": "r²SCAN", "program": "dft", "known_error": "On oxides and halides in our tests, it missed measured formation enthalpies by 0.07 eV per atom and volumes by 1% on average. Its competing phases and elements may have used any of our builds. Put on one zero, their energies agreed within 0.13 meV per atom in nine of ten, but about one magnetic run in fifty ended in another state."}, "notes": ["A learned potential took the relaxation's first steps, and DFT finished it. No distortion of lower symmetry was looked for, except any that an order of spins or orbitals brings, so the crystal may be unstable against one.", "The hull is built from a list of measured and predicted phases of these elements, in the same method. Most of those were relaxed by a learned potential and then loosely by DFT, which in a few left the potential's cell as it was.", "A label such as O1 counts that element's sites, in the structure's order.", "The formation energy is relative to hcp Cd, hcp Be and O₂ molecules.", "Our list of phases has no other structure of this formula, so none was compared.", "The gap of an oxide of Zn, Cd, In or tetravalent Sn in r²SCAN is often half the real one."], "structure": {"cell": {"a": 10.066, "b": 5.78, "c": 4.972}, "sites": [["Cd", "8b", 0.1554, 0.186, 0], ["Be", "4a", 0, 0.3484, 0.4795], ["O", "4a", 0, 0.4127, 0.1562], ["O", "8b", 0.1367, 0.1936, 0.5453]], "relaxed_in": "r²SCAN", "before_relaxation": {"source": "a calculated one from the Alexandria database", "space_group": "Cmc2_1", "cell": {"a": 10.187, "b": 5.852, "c": 5.058}, "sites": [["Cd", "8b", 0.1557, 0.1841, 0], ["Be", "4a", 0, 0.3502, 0.4804], ["O", "4a", 0, 0.4119, 0.1577], ["O", "8b", 0.136, 0.1961, 0.5481]]}}, "values": {"formation_energy_eV_per_atom": -1.748, "energy_above_hull_meV_per_atom": 82, "cohesive_energy_eV_per_atom": 4.16, "band_gap_eV": 1.18, "gap_is_direct": false, "least_direct_gap_eV": 1.44, "density_g_per_cm3": 6.47, "volume_Å3_per_atom": 12.05, "magnetic_order": "none", "dimensions_of_bonding": 3, "is_polar": true, "nearest_neighbours_Å": {"Be–O": 1.64, "Cd–O": 2.18}, "neighbours": {"Cd": "5 O (4 at 2.18 to 2.27 and 1 at 2.72 Å), 3 Be (1 at 3.00, 1 at 3.11 and 1 at 3.17 Å) and 5 Cd (1 at 3.13, 2 at 3.22 and 2 at 3.29 Å) [distorted CdO₅ trigonal bipyramid]", "Be": "4 O (1 at 1.64, 1 at 1.65 and 2 at 1.67 Å) [BeO₄ tetrahedron]", "O1": "2 Be at 1.64 and 1.65 Å (135° apart) and 2 Cd at 2.18 Å", "O2": "1 Be at 1.67 Å and 4 Cd (3 at 2.21 to 2.27 and 1 at 2.72 Å)"}, "shortest_distances_of_other_pairs_Å": {"Be–Be": 3.04}, "lowest_mixture_of_other_formulas": [{"formula": "CdO", "space_group": "Fm-3m", "share_of_atoms": 0.667, "formation_energy_eV_per_atom": -1.257, "structure_is_from": "the Materials Project"}, {"formula": "BeO", "space_group": "P6_3mc", "share_of_atoms": 0.333, "formation_energy_eV_per_atom": -2.978, "structure_is_from": "the Materials Project"}], "energy_above_that_mixture_meV_per_atom": 82}, "notes_on_the_results": {"notes": ["Through its 5 O, Cd shares edges with 4 Cd and 1 Be, and corners with 5 Cd (Cd–O–Cd 92 to 171°) and 4 Be. Through its 4 O, Be shares edges with 2 Cd, and corners with 8 Cd and 2 Be (Be–O–Be 135°).", "No moments survive from a start with parallel spins.", "The band gap is indirect, from a point near k = (0, 0, 0.48) to Γ. The least direct gap lies at Γ. Here k is in the reciprocal axes of the conventional cell."]}, "run_times": {"relaxation_and_ground_state": ["The learned potential PET-MAD, first guess at the structure, which DFT may not use (12 atoms): 13 s on 4 vCPUs (AMD EPYC).", "r²SCAN single point, 2 runs (12 atoms): 14 s (256 k-points) and 36 s (72 k-points, spin-polarised) on 4 vCPUs.", "r²SCAN relaxation (12 atoms, 72 k-points, 5 steps): 7 s on 4 vCPUs (AMD EPYC).", "r²SCAN single point with band energies, 5 runs (12 atoms, 72 k-points): from 5 s (bands at 6 k-points) to 13 s (bands at 84 k-points) on 4 vCPUs (AMD EPYC), summing to 41 s.", "Together these used 7.4 vCPU-minutes."]}}